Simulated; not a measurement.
{"material": "amorphous Mg₂Sc₂O₅ on monolayer WS₂", "family": "amorphous insulators on monolayer channels", "design": {"channel": "WS2", "host": "Mg", "guest": "Sc", "share": 0.5, "nitrogen": 0}, "what": "one periodic stack of amorphous Mg₂Sc₂O₅ and monolayer WS₂, with two interfaces", "formula": "Mg28Sc28W12H8O74S24", "method": "A stack is periodic, with one perfect trigonal prismatic sheet of 12 formula units between the two faces of a film of the insulator. The film was melted and quenched alone by the learned potential PET-MAD, with every mass set to 25 u, and four hydrogens on each face, which extra anions balance (two H₂O in an oxide). Restraints kept it within 21 Å, the anions apart, and each hydrogen on an anion near its face. That potential, with D3's dispersion, laid the sheet on the film and set the stack's height. Then r²SCAN+rVV10 relaxed its atoms for up to about eight steps at Γ, and r²SCAN at one other k-point lined up the sheet and the film's middle by the potentials at their atoms. The insulator's edges are medians over 6 cells of the glass alone, which PET-MAD quenched and r²SCAN relaxed. They are from PBE0 with 1/ε∞ of exact exchange, in one snapshot of PET-MAD's zero-point and 300 K vibrations. The sheet is cut from the 2H crystal, as r²SCAN+rVV10 relaxes that. Its edges are the free sheet's in HSE06, each moved as spin–orbit coupling moves r²SCAN's. The code is our DFT code, but for the crystal, the spin–orbit shifts and the glass's ε∞, which are VASP's.", "check_against_measurements": {"summary": "This method failed its check, against 20 barriers for holes by photoemission on MoS₂ and WS₂ of one or more layers. A change of insulator was 1.31 eV off (root mean square), where 0.5 was allowed and predicting no change gives 1.28. The values were 1.0 eV off, and the worst, one each of TiO₂ and ZnO, 2.5 eV. Three changes of channel on silica were 0.95 eV off, against 0.57. Six conduction edges by internal photoemission were from 0.4 eV too low to 1.4 eV too high. These figures are from before hydrogen was tethered to the anions in the melt. The channel's gap, which the barrier for electrons subtracts, is unchecked, as are the density, the permittivity and the bonds.", "properties": {}}, "caveats": ["The barriers rest on the dipoles of the film's faces, which the potential and the assumed amount of hydrogen set, and the standard errors leave that out. The potential feels no long-range field, and nothing keeps a film unpolarised. So a stack's barriers are for the film's middle, between faces whose own can differ by 2 eV. An insulator that is grown on a sheet may meet it quite differently, and its screening of the sheet's gap isn't included.", "A stack has a gap if r²SCAN gives it over 0.3 eV at its one k-point. The others are averaged in, and the mean is unsound if they are the majority.", "By our own rule, a cell is partly crystallised if its cations' strongest Bragg peak is over half a perfect crystal's. Glassy ones have 0.15 to 0.4 of it, and some lie between.", "The hybrid's gaps of these glasses can miss those of real films by about 2 eV either way. Silica's is 9.9 eV against a measured 8.9 (Afanas'ev and Stesmans, 2000).", "The quick quench leaves defects in some films, such as molecules of water, or silicon with under four anions."], "this_stack": {"electron_barrier_ev": 1.824, "hole_barrier_ev": 1.858, "r2scan_gap_at_one_k_point_ev": 2.384}, "mean_of_all_stacks": {"electron_barrier_ev": 2.546, "hole_barrier_ev": 1.136, "percent_with_a_gap": 100.0}, "partly_crystallised": false, "strongest_bragg_peak_of_the_cations": 0.44, "closest_pair_across_without_hydrogen": {"atoms": "S–O", "angstrom": 2.83}, "hydrogens_on_no_anion": 0, "oxygens_with_two_or_more_hydrogens": 0, "quench_ps": 15.0, "structure_from_learned_potential": {"lattice_angstrom": [[10.97, 0.0, 0.0], [-5.485, 9.5, 0.0], [0.0, 0.0, 23.765]], "sites_fractional": [["W", 0.2036, 0.6808, 0.0545], ["S", 0.8689, 0.347, 0.9877], ["S", 0.8731, 0.3479, 0.1177], ["W", 0.3705, 0.0137, 0.0548], ["S", 0.0345, 0.6791, 0.9899], ["S", 0.0361, 0.6796, 0.1203], ["W", 0.203, 0.1809, 0.0542], ["S", 0.8695, 0.8459, 0.9884], ["S", 0.87, 0.8478, 0.1203], ["W", 0.371, 0.5136, 0.0541], ["S", 0.0367, 0.179, 0.9876], ["S", 0.0365, 0.1818, 0.1195], ["W", 0.5373, 0.847, 0.0555], ["S", 0.2048, 0.5155, 0.9878], ["S", 0.2032, 0.513, 0.1182], ["W", 0.5362, 0.3466, 0.0547], ["S", 0.2032, 0.0132, 0.9892], ["S", 0.2032, 0.014, 0.1196], ["W", 0.7031, 0.6803, 0.055], ["S", 0.3702, 0.3466, 0.9884], ["S", 0.3695, 0.3472, 0.1204], ["W", 0.8706, 0.0135, 0.054], ["S", 0.5376, 0.6816, 0.989], ["S", 0.536, 0.68, 0.1208], ["W", 0.7032, 0.1806, 0.054], ["S", 0.3718, 0.8476, 0.9902], ["S", 0.3695, 0.8469, 0.1207], ["W", 0.8687, 0.513, 0.0544], ["S", 0.5356, 0.1795, 0.9887], ["S", 0.5376, 0.1804, 0.1203], ["W", 0.0354, 0.8468, 0.0547], ["S", 0.7025, 0.5135, 0.9891], ["S", 0.703, 0.5129, 0.1208], ["W", 0.0374, 0.3464, 0.0525], ["S", 0.7028, 0.0131, 0.989], ["S", 0.7055, 0.0161, 0.12], ["O", 0.0956, 0.7506, 0.547], ["O", 0.456, 0.7971, 0.3749], ["O", 0.6798, 0.3359, 0.4399], ["Sc", 0.2849, 0.0179, 0.7213], ["O", 0.5353, 0.4982, 0.6557], ["Mg", 0.3331, 0.3207, 0.3966], ["Mg", 0.7462, 0.1171, 0.2605], ["O", 0.7154, 0.4418, 0.626], ["Sc", 0.6071, 0.0514, 0.7005], ["Sc", 0.905, 0.2628, 0.7314], ["Mg", 0.851, 0.8594, 0.3942], ["O", 0.7965, 0.3032, 0.2295], ["O", 0.5329, 0.8953, 0.8689], ["O", 0.9628, 0.2801, 0.65], ["O", 0.9245, 0.2858, 0.4241], ["O", 0.2122, 0.8297, 0.8904], ["Sc", 0.9824, 0.703, 0.4697], ["O", 0.7729, 0.0569, 0.7507], ["Mg", 0.0569, 0.9419, 0.5552], ["Mg", 0.4771, 0.9323, 0.3135], ["O", 0.7953, 0.8701, 0.8315], ["Mg", 0.3105, 0.0961, 0.3104], ["O", 0.6948, 0.0803, 0.626], ["O", 0.5256, 0.6129, 0.5568], ["Mg", 0.8396, 0.3436, 0.4893], ["O", 0.7267, 0.7422, 0.3345], ["Sc", 0.2154, 0.2037, 0.7938], ["Sc", 0.3745, 0.1055, 0.5986], ["O", 0.1044, 0.5341, 0.3519], ["O", 0.5536, 0.4535, 0.3634], ["O", 0.1765, 0.8261, 0.4332], ["O", 0.9576, 0.8772, 0.475], ["O", 0.1169, 0.4526, 0.2456], ["O", 0.254, 0.8197, 0.7059], ["Sc", 0.7945, 0.7003, 0.8045], ["O", 0.0597, 0.2482, 0.7731], ["O", 0.3027, 0.0123, 0.8038], ["Sc", 0.5245, 0.6483, 0.353], ["O", 0.6337, 0.5543, 0.8562], ["O", 0.9035, 0.1363, 0.3021], ["Sc", 0.9295, 0.0109, 0.7779], ["Sc", 0.6546, 0.5158, 0.4398], ["Mg", 0.8863, 0.1202, 0.597], ["Sc", 0.3067, 0.8765, 0.5021], ["O", 0.0283, 0.1101, 0.5511], ["Mg", 0.0599, 0.1115, 0.3028], ["Sc", 0.0736, 0.6726, 0.7476], ["Sc", 0.7272, 0.7614, 0.529], ["Sc", 0.1361, 0.561, 0.5371], ["O", 0.2747, 0.4963, 0.7057], ["O", 0.5755, 0.9398, 0.2453], ["O", 0.7278, 0.2721, 0.7066], ["Sc", 0.9569, 0.4822, 0.2716], ["O", 0.1462, 0.1921, 0.444], ["O", 0.3071, 0.4145, 0.8312], ["Sc", 0.6433, 0.6911, 0.6941], ["Mg", 0.814, 0.136, 0.3707], ["O", 0.0157, 0.5308, 0.4663], ["Sc", 0.4545, 0.7502, 0.5835], ["Sc", 0.6015, 0.371, 0.7028], ["O", 0.6388, 0.1126, 0.3375], ["O", 0.8183, 0.191, 0.5341], ["O", 0.2463, 0.6691, 0.7945], ["Sc", 0.7825, 0.2975, 0.617], ["Sc", 0.5518, 0.4401, 0.5751], ["O", 0.1776, 0.9705, 0.6278], ["O", 0.5671, 0.2271, 0.5552], ["Mg", 0.1214, 0.9145, 0.8487], ["Mg", 0.6342, 0.8805, 0.8031], ["O", 0.4641, 0.1327, 0.6765], ["Sc", 0.2229, 0.254, 0.5248], ["Sc", 0.4874, 0.1963, 0.473], ["Mg", 0.4053, 0.5584, 0.4809], ["O", 0.797, 0.4213, 0.3282], ["O", 0.6353, 0.8841, 0.5334], ["Mg", 0.1138, 0.4751, 0.6607], ["O", 0.6107, 0.6896, 0.4479], ["O", 0.5353, 0.7875, 0.6608], ["O", 0.9923, 0.7421, 0.8053], ["O", 0.7825, 0.987, 0.4251], ["Mg", 0.1278, 0.4248, 0.4274], ["O", 0.2466, 0.274, 0.319], ["Sc", 0.1599, 0.0152, 0.4271], ["Mg", 0.0866, 0.845, 0.2941], ["O", 0.2397, 0.6334, 0.6119], ["Mg", 0.1987, 0.7951, 0.6258], ["Mg", 0.7894, 0.6058, 0.3238], ["Sc", 0.6035, 0.273, 0.3473], ["O", 0.2809, 0.8958, 0.3167], ["O", 0.1985, 0.4236, 0.5114], ["O", 0.3971, 0.9223, 0.5819], ["O", 0.9531, 0.659, 0.2731], ["O", 0.5349, 0.6832, 0.7636], ["O", 0.6804, 0.5421, 0.7487], ["O", 0.0809, 0.0629, 0.8431], ["Mg", 0.1806, 0.4626, 0.7816], ["O", 0.1139, 0.0429, 0.7293], ["Mg", 0.2281, 0.459, 0.3121], ["O", 0.3445, 0.2832, 0.5979], ["Mg", 0.6116, 0.0536, 0.5491], ["O", 0.8349, 0.8288, 0.7242], ["O", 0.4874, 0.2442, 0.2803], ["Sc", 0.888, 0.6165, 0.5976], ["Mg", 0.9916, 0.877, 0.6728], ["Mg", 0.9194, 0.4682, 0.3921], ["O", 0.8531, 0.6247, 0.4047], ["O", 0.944, 0.4669, 0.5769], ["O", 0.0474, 0.9569, 0.3562], ["O", 0.4242, 0.5576, 0.2847], ["Mg", 0.3389, 0.3744, 0.6741], ["O", 0.1453, 0.0232, 0.2535], ["O", 0.323, 0.4962, 0.4016], ["Sc", 0.3589, 0.8671, 0.8288], ["O", 0.9974, 0.6921, 0.6681], ["O", 0.4004, 0.3101, 0.7433], ["O", 0.8685, 0.8078, 0.5968], ["O", 0.4925, 0.9125, 0.761], ["O", 0.4523, 0.3774, 0.4848], ["Mg", 0.436, 0.3885, 0.2841], ["Sc", 0.3826, 0.7171, 0.7224], ["O", 0.3463, 0.7125, 0.4999], ["O", 0.5053, 0.0136, 0.4723], ["O", 0.0239, 0.4743, 0.7367], ["Mg", 0.9316, 0.1344, 0.4768], ["Sc", 0.5778, 0.8769, 0.4465], ["O", 0.76, 0.5848, 0.5204], ["Mg", 0.2437, 0.7416, 0.3722], ["Mg", 0.4967, 0.4942, 0.7937], ["O", 0.2725, 0.0614, 0.5125], ["O", 0.3713, 0.1527, 0.3965], ["H", 0.5614, 0.8616, 0.2228], ["H", 0.7114, 0.307, 0.2236], ["H", 0.1503, 0.4524, 0.2082], ["H", 0.167, 0.0356, 0.2139], ["H", 0.6189, 0.576, 0.8939], ["H", 0.5633, 0.9005, 0.9071], ["H", 0.3052, 0.4265, 0.8713], ["H", 0.1541, 0.7368, 0.9053]]}, "structure_after_r2scan": {"lattice_angstrom": [[10.97, 0.0, 0.0], [-5.485, 9.5, 0.0], [0.0, 0.0, 23.765]], "sites_fractional": [["W", 0.2489, 0.6588, 0.0586], ["S", 0.9153, 0.326, 0.9918], ["S", 0.9183, 0.3246, 0.1236], ["W", 0.416, 0.9928, 0.059], ["S", 0.0804, 0.6572, 0.9939], ["S", 0.0824, 0.6586, 0.1252], ["W", 0.2496, 0.1601, 0.0589], ["S", 0.917, 0.8258, 0.9921], ["S", 0.9159, 0.8265, 0.1247], ["W", 0.4174, 0.493, 0.0581], ["S", 0.0835, 0.1585, 0.9917], ["S", 0.0819, 0.16, 0.1242], ["W", 0.5825, 0.8261, 0.0588], ["S", 0.2507, 0.4935, 0.9917], ["S", 0.25, 0.4916, 0.1232], ["W", 0.5827, 0.3258, 0.0588], ["S", 0.2495, 0.994, 0.9934], ["S", 0.2496, 0.9929, 0.125], ["W", 0.75, 0.6596, 0.0585], ["S", 0.4164, 0.3255, 0.9924], ["S", 0.4165, 0.3271, 0.1249], ["W", 0.9165, 0.9926, 0.0579], ["S", 0.5837, 0.6604, 0.9924], ["S", 0.5832, 0.6594, 0.1246], ["W", 0.7496, 0.1593, 0.0583], ["S", 0.4148, 0.8259, 0.9933], ["S", 0.4149, 0.8249, 0.1247], ["W", 0.915, 0.4911, 0.0592], ["S", 0.5822, 0.159, 0.9925], ["S", 0.583, 0.1589, 0.1247], ["W", 0.0826, 0.8261, 0.0589], ["S", 0.7493, 0.492, 0.9927], ["S", 0.749, 0.4929, 0.125], ["W", 0.083, 0.3254, 0.0571], ["S", 0.7491, 0.9924, 0.9923], ["S", 0.7506, 0.9931, 0.1243], ["O", 0.0832, 0.7549, 0.5466], ["O", 0.4454, 0.805, 0.3729], ["O", 0.6602, 0.3384, 0.4365], ["Sc", 0.273, 0.0243, 0.7201], ["O", 0.5246, 0.5007, 0.6538], ["Mg", 0.318, 0.3256, 0.396], ["Mg", 0.7355, 0.1329, 0.2583], ["O", 0.7055, 0.4442, 0.6232], ["Sc", 0.5959, 0.0557, 0.6995], ["Sc", 0.8932, 0.2653, 0.7318], ["Mg", 0.8361, 0.8621, 0.3934], ["O", 0.7817, 0.3187, 0.2256], ["O", 0.5226, 0.8974, 0.8669], ["O", 0.9494, 0.2736, 0.6512], ["O", 0.9117, 0.2905, 0.4214], ["O", 0.2024, 0.8291, 0.8905], ["Sc", 0.9649, 0.7059, 0.4705], ["O", 0.7607, 0.0592, 0.7503], ["Mg", 0.045, 0.9475, 0.5548], ["Mg", 0.4671, 0.9405, 0.3113], ["O", 0.7819, 0.8705, 0.8314], ["Mg", 0.2993, 0.1044, 0.3091], ["O", 0.6798, 0.0841, 0.6243], ["O", 0.516, 0.6196, 0.555], ["Mg", 0.8145, 0.3365, 0.482], ["O", 0.7135, 0.7486, 0.3329], ["Sc", 0.204, 0.2082, 0.7943], ["Sc", 0.3626, 0.1115, 0.5973], ["O", 0.0931, 0.5449, 0.3522], ["O", 0.541, 0.4607, 0.3618], ["O", 0.1602, 0.8285, 0.4327], ["O", 0.942, 0.8813, 0.4744], ["O", 0.1084, 0.4669, 0.2445], ["O", 0.2441, 0.8257, 0.705], ["Sc", 0.7821, 0.7025, 0.8026], ["O", 0.0468, 0.2511, 0.7745], ["O", 0.2898, 0.0138, 0.8026], ["Sc", 0.5114, 0.6555, 0.3519], ["O", 0.6208, 0.5575, 0.8554], ["O", 0.8944, 0.1515, 0.2987], ["Sc", 0.9181, 0.0149, 0.7792], ["Sc", 0.6397, 0.5215, 0.4388], ["Mg", 0.8696, 0.1184, 0.5959], ["Sc", 0.2929, 0.8808, 0.501], ["O", 0.0133, 0.1138, 0.549], ["Mg", 0.0467, 0.1189, 0.3014], ["Sc", 0.0624, 0.6768, 0.7466], ["Sc", 0.7178, 0.7684, 0.5279], ["Sc", 0.1245, 0.5674, 0.5378], ["O", 0.2591, 0.4987, 0.703], ["O", 0.5692, 0.9512, 0.2425], ["O", 0.7171, 0.2754, 0.7053], ["Sc", 0.9453, 0.4918, 0.2701], ["O", 0.1318, 0.1972, 0.4428], ["O", 0.2964, 0.4201, 0.8296], ["Sc", 0.6322, 0.6941, 0.6924], ["Mg", 0.8019, 0.1411, 0.3681], ["O", 0.9898, 0.5286, 0.4699], ["Sc", 0.4461, 0.7582, 0.5822], ["Sc", 0.5896, 0.3719, 0.7008], ["O", 0.6281, 0.1217, 0.3349], ["O", 0.8083, 0.2058, 0.535], ["O", 0.2351, 0.6725, 0.7928], ["Sc", 0.7785, 0.3036, 0.617], ["Sc", 0.5415, 0.4447, 0.5733], ["O", 0.1658, 0.9771, 0.6272], ["O", 0.5496, 0.233, 0.5521], ["Mg", 0.1108, 0.9148, 0.8477], ["Mg", 0.6222, 0.8816, 0.8007], ["O", 0.4528, 0.1383, 0.675], ["Sc", 0.2097, 0.2593, 0.5239], ["Sc", 0.4688, 0.1995, 0.4712], ["Mg", 0.3929, 0.5636, 0.4801], ["O", 0.7863, 0.4289, 0.3268], ["O", 0.6285, 0.8945, 0.5319], ["Mg", 0.095, 0.4777, 0.6568], ["O", 0.5981, 0.6952, 0.446], ["O", 0.5269, 0.7927, 0.6595], ["O", 0.9801, 0.7438, 0.8053], ["O", 0.7694, 0.9928, 0.4232], ["Mg", 0.1151, 0.4291, 0.4272], ["O", 0.2335, 0.2808, 0.318], ["Sc", 0.1446, 0.0188, 0.426], ["Mg", 0.0745, 0.8524, 0.2928], ["O", 0.2373, 0.6449, 0.6114], ["Mg", 0.189, 0.8025, 0.6252], ["Mg", 0.7758, 0.6127, 0.3223], ["Sc", 0.5918, 0.281, 0.3465], ["O", 0.27, 0.9041, 0.3153], ["O", 0.185, 0.4292, 0.5102], ["O", 0.3853, 0.9297, 0.5799], ["O", 0.9402, 0.6668, 0.2711], ["O", 0.5221, 0.6846, 0.7614], ["O", 0.6672, 0.5428, 0.7471], ["O", 0.0717, 0.0651, 0.8438], ["Mg", 0.1685, 0.4664, 0.7793], ["O", 0.1, 0.0458, 0.73], ["Mg", 0.2153, 0.4663, 0.3119], ["O", 0.3318, 0.2886, 0.5959], ["Mg", 0.5973, 0.0618, 0.5481], ["O", 0.8214, 0.8316, 0.7247], ["O", 0.4766, 0.253, 0.2785], ["Sc", 0.8805, 0.6231, 0.5991], ["Mg", 0.9789, 0.8852, 0.6727], ["Mg", 0.9101, 0.4812, 0.3908], ["O", 0.8395, 0.6307, 0.4034], ["O", 0.957, 0.4837, 0.5914], ["O", 0.0326, 0.9623, 0.3547], ["O", 0.4106, 0.5651, 0.2834], ["Mg", 0.3268, 0.3789, 0.6725], ["O", 0.133, 0.0305, 0.2522], ["O", 0.3103, 0.5024, 0.4004], ["Sc", 0.3485, 0.8705, 0.8262], ["O", 0.9862, 0.7038, 0.6692], ["O", 0.386, 0.3109, 0.7417], ["O", 0.856, 0.8127, 0.5963], ["O", 0.4803, 0.9144, 0.7592], ["O", 0.4371, 0.3826, 0.4826], ["Mg", 0.4235, 0.3964, 0.2845], ["Sc", 0.3696, 0.7185, 0.7193], ["O", 0.3362, 0.7194, 0.4983], ["O", 0.4918, 0.0191, 0.4707], ["O", 0.0107, 0.4785, 0.7347], ["Mg", 0.9208, 0.1392, 0.4748], ["Sc", 0.5646, 0.8825, 0.4457], ["O", 0.7504, 0.5908, 0.5189], ["Mg", 0.2336, 0.751, 0.3712], ["Mg", 0.4853, 0.4966, 0.7919], ["O", 0.2574, 0.0655, 0.5107], ["O", 0.3551, 0.1574, 0.3947], ["H", 0.5647, 0.8689, 0.2265], ["H", 0.694, 0.3196, 0.2288], ["H", 0.1537, 0.4726, 0.2092], ["H", 0.1595, 0.0481, 0.2133], ["H", 0.6069, 0.5923, 0.8904], ["H", 0.5418, 0.8861, 0.9052], ["H", 0.296, 0.4375, 0.8692], ["H", 0.1426, 0.7308, 0.8986]]}, "definitions": "The barrier for holes is the channel's valence edge less the insulator's, and that for electrons is the insulator's conduction edge less the channel's. By our own rule, the glass's valence edge passes over one filled level for every 20 anions, which in oxides usually puts it 0.2 to 0.7 eV under the highest, and with nitrogen can put it further. Its conduction edge passes over up to as many empty levels that are spread over fewer than ten atoms.", "run_times": ["r²SCAN and HSE06 on the channel in our DFT code, 2 runs (3 to 12 atoms): 22 to 28 s each on 16 vCPUs (AMD EPYC, Intel Xeon).", "melt, quench and vibrations of the glass with PET-MAD, 6 runs (117 atoms): 1,901 to 2,045 s each on 4 vCPUs (AMD EPYC).", "r²SCAN relaxation of the glass in our DFT code, 6 runs (117 atoms): 92 to 457 s each on 16 vCPUs (AMD EPYC, Intel Xeon).", "levels of the glass in our DFT code, once with HSE06 and twice with dielectric-dependent PBE0, 6 runs (117 atoms): 309 to 605 s each on 16 vCPUs (AMD EPYC, Intel Xeon).", "melt and quench of the film with PET-MAD, 16 runs (138 atoms): 1,009 to 2,768 s each on 4 vCPUs (AMD EPYC, Intel Xeon).", "relaxation of the sheet on the film with PET-MAD and D3, 16 runs (174 atoms): 418 to 771 s each on 4 vCPUs (AMD EPYC).", "r²SCAN+rVV10 relaxation of the stack in our DFT code, 16 runs (174 atoms): 67 to 212 s each on 16 vCPUs (AMD EPYC, Intel Xeon)."]}